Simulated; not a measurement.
{"formula": "Ba2CaAu4Sn3", "space_group": "P-4m2", "property": "electric field gradients and quadrupole couplings", "method": {"name": "r²SCAN", "program": "dft", "known_error": "These runs use's own PAW data, which differ from the ground state's."}, "notes": ["The gradients are for atoms at rest. Vzz is the tensor's principal value of largest size. A coupling is the size of eQVzz/h, for the isotope's tabulated quadrupole moment Q (Stone, IAEA, INDC(NDS)-0833, 2021). A site's number counts its element's sites in the structure's order.", "Spin–orbit coupling is left out, which can move the gradients at and beside Au and Sn. In our tests it moved some heavy elements' by next to nothing, and Bi's in Bi₂Se₃ by over half."], "caution": "Some of these results are doubtful; see the notes after them.", "values": {"sites": {"Ba": {"Vzz_1e21_V_per_m2": 4.17, "asymmetry": 0.56, "isotope": "137Ba", "quadrupole_coupling_size_MHz": 23.8, "highest_NQR_line_MHz": 12.5}, "Ca": {"Vzz_1e21_V_per_m2": 3.68, "asymmetry": 0.0, "isotope": "43Ca", "quadrupole_coupling_size_MHz": 3.63, "highest_NQR_line_MHz": 0.778}, "Au1": {"Vzz_1e21_V_per_m2": -4.55, "asymmetry": 0.0, "Vzz_axis": "along c", "isotope": "197Au", "quadrupole_coupling_size_MHz": 60.2, "highest_NQR_line_MHz": 30.1}, "Au2": {"Vzz_1e21_V_per_m2": -2.77, "asymmetry": 0.0, "Vzz_axis": "along c", "isotope": "197Au", "quadrupole_coupling_size_MHz": 36.6, "highest_NQR_line_MHz": 18.3}, "Au3": {"Vzz_1e21_V_per_m2": 37.0, "asymmetry": 0.16, "Vzz_axis": "at right angles to c", "isotope": "197Au", "quadrupole_coupling_size_MHz": 489, "highest_NQR_line_MHz": 245}, "Sn1": {"Vzz_1e21_V_per_m2": 8.53, "asymmetry": 0.0}, "Sn2": {"Vzz_1e21_V_per_m2": -3.38, "asymmetry": 0.18}}}, "structure": {"cell": {"a": 4.864, "c": 11.468}, "sites": [["Ba", "2g", 0, 0.5, 0.2711], ["Ca", "1a", 0, 0, 0], ["Au", "1c", 0.5, 0.5, 0.5], ["Au", "1d", 0, 0, 0.5], ["Au", "2g", 0, 0.5, 0.8595], ["Sn", "1b", 0.5, 0.5, 0], ["Sn", "2g", 0, 0.5, 0.6218]], "relaxed_in": "r²SCAN", "starting_structure": "a calculated one from the Alexandria database"}, "ground_state": {"method": "r²SCAN", "program": "dft", "energy_above_hull_meV_per_atom": 53, "magnetic_order": "none"}, "notes_on_the_results": {"notes": ["By Löwdin's projections in the DFT code, Au1's d orbitals hold 9.66 electrons, and dxy + dx²−y² − (dxz + dyz)/2 − dz² is +0.01, with z along the axis of Vzz; Au2's d orbitals hold 9.67 electrons, and dxy + dx²−y² − (dxz + dyz)/2 − dz² is 0.00, with z along the axis of Vzz; Au3's d orbitals hold 9.65 electrons, and dxy + dx²−y² − (dxz + dyz)/2 − dz² is 0.00, with z along the axis of Vzz. These counts move charge from anions to cations, so they compare only between sites with like neighbours, and to about 0.03 electron. A positive imbalance makes Vzz more positive, but uneven p orbitals, which aren't counted, often outweigh it.", "The gradient at Au1, Au2 and Au3 is less sure than the known error says. Those of linear gold(I) were 11 to 38% too small, and those of square-planar gold(III) up to 1.9 mm/s off, most of all where the measured one is near zero.", "At Ba, Ca, Sn1 and Sn2, a coarser mesh of k-points may change the gradient by up to a quarter, or by 0.04 × 10²¹ V/m² where it is small."]}, "run_times": {"this_property": ["r²SCAN single point with electric field gradients (10 atoms, 1,440 k-points): 4.8 min on 4 vCPUs (Intel Xeon).", "r²SCAN single point with electric field gradients on a coarser k-mesh as a check (10 atoms, 726 k-points): 57 s on 4 vCPUs (Intel Xeon).", "r²SCAN single point (10 atoms, 294 k-points): 38 s on 4 vCPUs (AMD EPYC).", "Together these used 26 vCPU-minutes."]}}